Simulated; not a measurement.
{"formula": "Fe0.267Co0.733Ti2S4", "space_group": "C2/m", "property": "random alloy", "of": {"alloy": "Fe1-xCoxTi2S4", "x": 0.733}, "method": {"name": "r²SCAN on a special quasirandom cell of 105 atoms, at 0 K and without the entropy of mixing", "program": "The DFT code, and icet 4.0 for the arrangement", "known_error": "We have no test on such alloys, and in our tests on eight alloys of two metals, the mixing energy missed the measured or fitted one by 17 meV per atom on average, and by 48 in Cu–Au."}, "notes": ["In our tests two codes' mixing energies differed by up to 1.3 meV per atom, which here would be 0.05 eV in the interaction parameter.", "In our tests on metals, r²SCAN made strong magnets' moments 14% too large on average, and gave moments to many that have no magnetic order, which can also shift a mixing energy.", "Without a U, r²SCAN's gap in a compound with moments on an open d shell can be several times too narrow, or missing.", "The cell holds only 4 Fe atoms, so it is a rough stand-in for a random alloy.", "The distances are means over each shared site's 6 nearest atoms."], "caution": "Some of these results are doubtful; see the notes after them.", "structure": {"cell": {"a": 12.813, "b": 3.427, "c": 5.942, "beta": 117.47}, "sites": [[{"Fe": 0.267, "Co": 0.733}, "2a", 0, 0, 0], ["Ti", "4i", 0.2546, 0, 0.2424], ["S", "4i", 0.1202, 0, 0.7915], ["S", "4i", 0.3736, 0, 0.709]], "relaxed_in": "r²SCAN", "starting_structure": "one between the relaxed FeTi2S4 and CoTi2S4, both begun in the structure of FeTi2S4, which is a calculated one from the Materials Project"}, "values": {"mixing_energy_meV_per_atom": 2.7, "interaction_parameter_eV_per_shared_site": 0.096, "formation_energy_eV_per_atom": -1.336, "net_spin_moment_μB_per_atom": 0.22, "mean_sizes_of_spin_moments_in_atomic_spheres_μB": {"Co": 1.83, "Fe": 3.02, "Ti": 0.3}, "density_g_per_cm3": 4.05, "volume_Å3_per_atom": 16.53, "volume_above_vegards_law_percent": 0.4, "mean_nearest_neighbour_distances_Å": {"Fe–S": 2.44, "Co–S": 2.42}}, "ground_state": {"method": "r²SCAN", "program": "dft", "energy_above_hull_meV_per_atom": 11}, "notes_on_the_results": {"notes": ["Those differ slightly, which adds to the error of any difference between the runs, and can by itself fail a check.", "Among measured and predicted phases the hull is of CoTi3S6 (R-3), FeTi3S6 (R-3) and FeCo (Pm-3m), and lies 8 meV per atom below the end members in this structure, from which the mixing energy is taken.", "The mixing energy takes the end members on the cell's own k-points, and would be 2.6 meV per atom with them on their usual meshes. In our tests on small cells of metals, the k-points left errors of up to 4 meV per atom in the mixing energy.", "The cell's spins were started in the ferrimagnetic order that was found for FeTi2S4. Another cell, which was started in CoTi2S4's order, gave a mixing energy of 2.6 meV per atom, at x = 0.75. No other start was tried, so a lower state may exist, and a real alloy's spins may be disordered. The mixing energy is taken from each end member's own lowest state, which for CoTi2S4 is antiferromagnetic.", "Of its spins, 30 of the 30 on Ti ended against the net moment, and none had turned over.", "The structure is the supercell's average, in FeTi2S4's symmetry, and the atoms lie up to 0.04 Å from its sites. A learned potential took the relaxation's first steps, and DFT finished it.", "The formation energy is relative to ferromagnetic fcc Co (lower in r²SCAN than its usual form), ferromagnetic bcc Fe, ω-Ti (lower in r²SCAN than its usual form) and orthorhombic S₈."]}, "run_times": {"this_property": ["r²SCAN single point, 2 runs (7 atoms, spin-polarised): 9 s (80 k-points) and 65 s (384 k-points, light settings) on 4 vCPUs.", "r²SCAN single point, 3 runs (7 atoms, spin-polarised, light settings): from 69 s (432 k-points) to 93 s (384 k-points) on 16 vCPUs, summing to 3.9 min.", "r²SCAN relaxation (7 atoms, 384 k-points, spin-polarised, 6 steps): 45 s on 4 vCPUs (Intel Xeon 6975P-C).", "r²SCAN relaxation (14 atoms, 225 k-points, spin-polarised, 5 steps): 31 s on 16 vCPUs (Intel Xeon).", "r²SCAN single point, 16 runs: from 11 s (7 atoms, 432 k-points, spin-polarised, light settings) to 3.2 min (28 atoms, 108 k-points, spin-polarised, light settings) on 4 vCPUs, summing to 11 min.", "r²SCAN single point (28 atoms, 144 k-points, spin-polarised, light settings): 48 s on 16 vCPUs (Intel Xeon).", "r²SCAN single point with band energies (7 atoms, 960 k-points, bands at 483 k-points, spin-polarised): 53 s on 4 vCPUs (AMD EPYC 9R45).", "The learned potential PET-OMat, first guess at the structure, which DFT may not use (7 atoms): 8 s on 4 vCPUs (Intel Xeon).", "r²SCAN single point, 2 runs (7 atoms): 7 s (80 k-points, spin-polarised) and 11 s (384 k-points, light settings) on 4 vCPUs (AMD EPYC).", "r²SCAN single point, 26 runs (spin-polarised): from 7 s (7 atoms, 432 k-points, light settings) to 36 min (112 atoms, 4×4×4 k-mesh) on 16 vCPUs, summing to 58 min.", "r²SCAN relaxation, 5 runs (spin-polarised): from 17 s (7 atoms, 384 k-points, 7 steps) to 27 min (112 atoms, 3×3×3 k-mesh, 6 steps) on 16 vCPUs, summing to 43 min.", "r²SCAN single point with band energies (14 atoms, 512 k-points, bands at 484 k-points, spin-polarised): 55 s on 16 vCPUs (AMD EPYC).", "The learned potential PET-OMat, relaxations of the shaken end members, with the choice of their supercell, 2 runs: 46 s (105 atoms) and 64 s (112 atoms) on 4 vCPUs (Intel Xeon).", "icet and the learned potential PET-OMat, search for a special quasirandom structure, and its relaxation to start DFT from, 2 runs: 45 s (112 atoms) and 45 s (105 atoms) on 4 vCPUs (Intel Xeon).", "Together these used 30 vCPU-hours.", "Its runs, timed or not, include those on its pure end members."]}}